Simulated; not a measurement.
{"formula": "Ba2Mg3ZnGe4", "space_group": "P-4m2", "property": "relaxed structure and formation energy", "method": {"name": "r²SCAN", "program": "dft", "known_error": "On alloys and other crystals with few anions or none in our tests, it missed measured formation enthalpies by 0.05 eV per atom and volumes by 1.5% on average. Its competing phases and elements may have used any of our builds. Put on one zero, their energies agreed within 0.13 meV per atom in nine of ten, but about one magnetic run in fifty ended in another state."}, "notes": ["A learned potential took the relaxation's first steps, and DFT finished it. No distortion of lower symmetry was looked for, except any that an order of spins or orbitals brings, so the crystal may be unstable against one.", "The hull is built from a list of measured and predicted phases of these elements, in the same method. Most of those were relaxed by a learned potential and then loosely by DFT, which in a few left the potential's cell as it was.", "The states at the Fermi level are averaged over about 0.1 eV.", "A label such as Mg1 counts that element's sites, in the structure's order.", "Our list of phases has no other structure of this formula, so none was compared."], "values": {"formation_energy_eV_per_atom": -0.478, "energy_above_hull_meV_per_atom": 51, "cohesive_energy_eV_per_atom": 3.1, "band_gap_eV": 0.0, "states_at_fermi_level_per_eV_per_atom": 0.21, "unenhanced_sommerfeld_coefficient_mJ_per_K2_per_mol_of_atoms": 0.51, "density_g_per_cm3": 4.89, "volume_Å3_per_atom": 23.89, "magnetic_order": "none", "dimensions_of_bonding": 3, "is_polar": false, "nearest_neighbours_Å": {"Mg–Ge": 2.69, "Zn–Ge": 2.73, "Ba–Ge": 3.51}, "neighbours": {"Ba": "8 Ge (4 at 3.51 and 4 at 3.68 Å), 6 Mg (4 at 3.54 and 2 at 3.60 Å) and 2 Zn at 3.60 Å [1 more Ge at 4.23 Å]", "Mg1": "4 Ge at 2.73 Å, 4 Zn at 3.26 Å and 4 Ba at 3.60 Å", "Mg2": "5 Ge (1 at 2.69 and 4 at 2.74 Å) and 4 Ba at 3.54 Å", "Zn": "4 Ge at 2.73 Å, 4 Mg at 3.26 Å and 4 Ba at 3.60 Å", "Ge1 and Ge2": "4 Mg at 2.74 Å, 4 Ge at 3.26 Å and 4 Ba at 3.68 Å", "Ge3": "3 Mg (1 at 2.69 and 2 at 2.73 Å), 2 Zn at 2.73 Å and 4 Ba at 3.51 Å"}, "lowest_mixture_of_other_formulas": [{"formula": "BaMg4Ge3", "space_group": "P4/mmm", "share_of_atoms": 0.6, "formation_energy_eV_per_atom": -0.486, "structure_is_from": "the Materials Project"}, {"formula": "Ba3Zn2Ge4", "space_group": "C2/m", "share_of_atoms": 0.338, "formation_energy_eV_per_atom": -0.62, "structure_is_from": "Alexandria"}, {"formula": "BaZn2Ge2", "space_group": "I4/mmm", "share_of_atoms": 0.062, "formation_energy_eV_per_atom": -0.446, "structure_is_from": "the Materials Project"}], "energy_above_that_mixture_meV_per_atom": 51}, "structure": {"cell": {"a": 4.604, "c": 11.273}, "sites": [["Ba", "2g", 0, 0.5, 0.2457], ["Mg", "1a", 0, 0, 0], ["Mg", "2g", 0, 0.5, 0.6317], ["Zn", "1b", 0.5, 0.5, 0], ["Ge", "1c", 0.5, 0.5, 0.5], ["Ge", "1d", 0, 0, 0.5], ["Ge", "2g", 0, 0.5, 0.8705]], "relaxed_in": "r²SCAN", "before_relaxation": {"source": "a calculated one from the Alexandria database", "space_group": "P-4m2", "cell": {"a": 4.621, "c": 11.422}, "sites": [["Ba", "2g", 0, 0.5, 0.2451], ["Mg", "1a", 0, 0, 0], ["Mg", "2g", 0, 0.5, 0.6329], ["Zn", "1b", 0.5, 0.5, 0], ["Ge", "1c", 0.5, 0.5, 0.5], ["Ge", "1d", 0, 0, 0.5], ["Ge", "2g", 0, 0.5, 0.8703]]}}, "notes_on_the_results": {"notes": ["The formation energy is relative to bcc Ba, hcp Mg, hcp Zn and diamond Ge.", "No moments survive from a start with parallel spins.", "Its electrons could fill whole bands, but these overlap the next by at least 0.82 eV."]}, "run_times": {"relaxation_and_ground_state": ["The learned potential PET-MAD, first guess at the structure, which DFT may not use (10 atoms): 10 s on 4 vCPUs (AMD EPYC).", "r²SCAN single point, 4 runs (10 atoms): from 13 s (128 k-points, light settings) to 27 s (384 k-points) on 4 vCPUs (AMD EPYC), summing to 70 s.", "r²SCAN relaxation (10 atoms, 192 k-points, 5 steps): 12 s on 16 vCPUs (AMD EPYC).", "r²SCAN single point with band energies, 2 runs (10 atoms, 196 k-points): 13 s (bands at 101 k-points) and 21 s (bands at 288 k-points) on 16 vCPUs (AMD EPYC).", "r²SCAN single point with band energies, 2 runs (10 atoms, 196 k-points): 15 s (bands at 10 k-points) and 22 s (bands at 25 k-points) on 4 vCPUs (AMD EPYC).", "Together these used 20 vCPU-minutes."]}}